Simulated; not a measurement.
{"material": "amorphous SiO₂/largely crystalline HfO₂ with an oxide layer of 75% Ho and 25% Ti", "family": "dipole layers between amorphous silica and largely crystalline hafnia", "design": {"dopant": "Ti", "codopant": "Ho", "share": 75}, "added_cations_1e14_per_cm2": {"Ho": 5.44, "Ti": 1.81}, "method": "Learned potentials made this structure. NEP89 quenched the two films, and PET-MAD relaxed them, and then, with every mass set to 25 u, melted the middle of the stack at 5000 K, held it at 3200 K for 4.5 ps, cooled it to 1400 K in 9 ps and then to 100 K, and relaxed it. r²SCAN in our DFT code at 500 eV (PAW, Γ point, dipole correction) then relaxed it for up to 12 steps, towards 0.12 eV/Å. Atoms tagged 0 stayed where the potentials put them, and those tagged 2 moved as one body. The undoped stacks' and crystalline oxides' values were calculated beforehand in our DFT code, with the same PAW files. A threshold shift is the vacuum step of a blank, which is the same stack with a layer of HfO₂, less this stack's. The learned potential is poor for open 4f shells, so it melted Y in place of Ho, and only the DFT relaxation tells the two apart. There Ho is trivalent, with its 4f electrons held in the core, so their levels are left out of the gap.", "check_against_measurements": "This method missed its check: for six elements, differences between mean shifts were 0.32 V off, where 0.25 was allowed and predicting no change gives 0.44. That supports a large change's direction, and not its size. The other quantities are unchecked. No measured shift was compared for Ho. Measured with Ti alone, in other stacks: about +0.25 V for 1 nm of its oxide (Maeng et al., Applied Physics Letters 96, 082905, 2010).", "limits": "There is no silicon channel, gate metal or fixed charge, and the layer was put at the interface by hand. The potentials have no explicit long-range electrostatics. PET-MAD's energies favour large dipoles more than r²SCAN's do, so it probably exaggerates differences between layers. The slab's free faces can set its gap. The melt's height is fixed by an assumed volume for each oxide, which the added thickness mostly repeats.", "note": "This is one small glass. Its step scatters from glass to glass by 0.6 to 1.2 V, depending on the layer, so only the mean of many is a prediction. A state's shares are as our DFT code divides it among the atoms, and another division would give other shares.", "caution": "Some of these results are doubtful; see the notes after them.", "zero_of_the_shifts": "The blank only adds HfO₂ to HfO₂, which should shift nothing, yet its vacuum step lies 0.26 ± 0.05 V from that of the stack with no layer, for an unknown cause. So the zero of these shifts is unsure by about that much, and those from the blank were mostly more negative than the measured ones. This layer's mean shift is negative from the blank and positive from the stack with no layer, so the calculation doesn't show which way it moves a threshold.", "threshold_shift_of_all_cells_V": {"mean": -0.199, "standard_error": 0.074, "cells": 127, "mean_from_the_stack_with_no_layer": 0.061}, "r2SCAN": {"vacuum_step_hafnia_less_silica_eV": -1.238, "slab_gap_eV": 3.006, "highest_filled_state_shares": {"Si": 0.02, "O": 0.94, "Hf": 0.0, "Ho": 0.04, "Ti": 0.0}, "lowest_empty_state_shares": {"Si": 0.02, "O": 0.21, "Hf": 0.0, "Ho": 0.01, "Ti": 0.76}, "threshold_shift_V": -0.679, "largest_force_left_eV_per_angstrom": 0.059, "dopants": {"Ho": {"effective_coordination_number": 5.48, "oxygen_bond_angstrom": 2.264, "share_of_its_oxygens_on_Si": 0.54, "share_of_its_oxygens_on_Hf": 0.46}, "Ti": {"effective_coordination_number": 3.98, "oxygen_bond_angstrom": 1.837, "share_of_its_oxygens_on_Si": 0.62, "share_of_its_oxygens_on_Hf": 0.12}}, "Si_O_Si_bridges": 39, "oxygens_on_one_Si": 18, "O_O_bonds": 0}, "structure_from_the_learned_potentials": {"cell_angstrom": [10.5, 10.5, 28.0], "elements": "Si Si O O Si O Si O O O O O Si O O O Si O O O O Si O O Si O O O O O Si O O O O O O Si O O Si O O O Si O O O O O O Si O Si O O O Si O Si Si O Si Si Si Si Si O Si O Si O O O O Hf O Hf O O Hf O O Hf Hf Hf O Hf Hf O Hf O O O O O O O O Hf Hf O O O Hf Hf O Hf O O O O O Hf O O Hf Hf O O O Hf O O O O O Hf O O O Hf Hf O O O O Hf Hf Hf O O O O Ho Ti Ti O Ho Ho O O O O Ho O O O O O O O Ho O Ho", "tags": "111011001010100101001111001110011000111011100111001000000111101000000110222122221111121121111222212122212212221121122211112111211122212211212121111111111111111111111", "positions_angstrom": [[3.176, 7.94, 14.69], [10.4, 4.56, 11.173], [9.675, 7.531, 9.938], [8.092, 8.083, 7.676], [0.217, 2.879, 8.94], [1.65, 8.013, 15.277], [3.524, 4.917, 7.702], [3.116, 3.634, 6.757], [5.64, 6.072, 13.304], [4.098, 6.416, 5.21], [4.002, 2.962, 11.158], [0.769, 2.7, 5.781], [2.834, 9.752, 9.593], [2.774, 8.664, 6.18], [2.64, 6.227, 7.343], [7.808, 1.569, 9.455], [5.498, 5.743, 5.842], [0.494, 4.314, 9.648], [1.29, 6.825, 5.254], [4.812, 10.078, 5.774], [3.543, 8.625, 10.498], [4.485, 4.391, 10.527], [0.447, 5.935, 11.776], [1.38, 9.154, 9.324], [6.309, 0.128, 5.968], [5.06, 5.32, 7.349], [6.744, 8.515, 13.932], [3.705, 4.238, 13.957], [3.483, 4.644, 9.265], [6.863, 2.955, 7.411], [2.055, 2.389, 6.737], [5.178, 1.832, 9.224], [4.554, 7.815, 15.591], [10.346, 6.828, 7.595], [1.585, 2.335, 8.295], [8.13, 5.674, 8.689], [3.888, 5.506, 11.537], [8.84, 1.021, 10.54], [8.238, 1.434, 11.981], [6.619, 6.899, 5.786], [9.199, 1.365, 13.304], [10.272, 1.793, 10.077], [7.17, 6.557, 11.084], [3.594, 10.123, 8.209], [2.75, 7.057, 5.949], [8.769, 4.435, 10.963], [6.088, 4.419, 10.162], [8.797, 8.041, 12.454], [6.418, 1.572, 5.209], [9.166, 7.465, 5.354], [9.13, 9.947, 10.536], [3.431, 10.082, 6.603], [10.021, 4.987, 5.844], [7.791, 7.989, 6.069], [2.642, 0.963, 6.239], [6.151, 4.342, 5.235], [6.517, 0.387, 7.553], [5.274, 6.699, 16.501], [3.325, 9.317, 13.866], [4.127, 5.55, 13.186], [4.456, 1.472, 10.639], [9.66, 3.036, 7.764], [7.526, 5.265, 10.217], [9.029, 7.041, 8.516], [10.364, 6.546, 5.984], [6.956, 3.012, 5.778], [6.589, 1.735, 8.439], [8.534, 3.008, 5.382], [9.867, 3.431, 6.189], [9.034, 2.691, 14.12], [9.664, 8.584, 11.238], [7.341, 9.453, 5.516], [5.848, 8.033, 22.785], [8.24, 9.782, 20.778], [3.04, 1.032, 22.732], [5.509, 4.344, 17.511], [5.519, 2.783, 20.974], [9.657, 1.029, 21.263], [5.847, 1.033, 22.785], [2.99, 9.784, 20.776], [0.079, 8.126, 17.089], [8.957, 5.843, 17.035], [9.464, 10.102, 16.969], [2.852, 2.791, 18.684], [0.256, 4.607, 17.441], [6.991, 9.782, 22.362], [3.709, 8.019, 19.089], [8.104, 2.697, 18.592], [4.406, 8.033, 21.258], [6.168, 5.469, 15.867], [3.103, 9.95, 18.61], [1.563, 3.005, 16.999], [0.737, 3.452, 12.048], [5.519, 6.282, 20.973], [2.99, 2.784, 20.776], [0.598, 1.029, 22.788], [2.99, 6.286, 20.776], [4.198, 2.833, 17.092], [8.288, 4.533, 22.737], [7.971, 6.199, 18.666], [1.743, 6.28, 22.363], [5.847, 4.534, 22.787], [0.268, 9.781, 20.975], [6.75, 0.362, 15.323], [6.993, 6.282, 22.363], [1.743, 2.78, 22.363], [6.942, 4.407, 18.919], [6.992, 2.781, 22.364], [0.598, 4.53, 22.791], [3.038, 4.532, 22.731], [1.243, 0.902, 15.518], [9.294, 7.994, 18.936], [8.24, 2.784, 20.779], [8.004, 9.3, 15.314], [4.309, 10.124, 17.093], [3.04, 8.033, 22.734], [9.655, 8.03, 21.263], [4.407, 4.533, 21.259], [9.516, 2.841, 17.133], [9.439, 4.551, 19.147], [6.062, 6.693, 17.961], [2.892, 6.17, 18.697], [0.268, 6.28, 20.976], [6.86, 2.988, 16.8], [1.713, 1.133, 18.761], [1.152, 6.553, 17.695], [0.267, 2.781, 20.978], [5.501, 1.13, 16.698], [4.22, 4.517, 19.164], [4.197, 1.151, 19.201], [0.599, 8.03, 22.788], [1.744, 9.779, 22.362], [9.656, 4.53, 21.264], [9.657, 8.034, 15.308], [8.289, 8.033, 22.738], [8.289, 1.031, 22.736], [6.943, 0.961, 18.367], [8.187, 9.888, 18.565], [4.407, 1.034, 21.26], [0.377, 1.146, 17.273], [5.518, 9.783, 20.972], [9.436, 1.067, 19.113], [8.24, 6.284, 20.778], [1.703, 4.5, 18.963], [2.783, 2.646, 15.051], [1.547, 1.856, 11.73], [7.257, 6.939, 12.93], [5.299, 0.63, 11.654], [8.324, 4.264, 15.348], [1.156, 10.026, 13.91], [8.404, 5.824, 13.8], [1.362, 9.466, 17.667], [4.505, 1.412, 14.951], [0.133, 0.965, 12.487], [1.824, 7.348, 10.491], [2.908, 0.782, 10.405], [0.168, 4.914, 15.388], [3.937, 5.808, 16.972], [2.487, 1.419, 13.092], [3.033, 6.714, 13.617], [0.664, 8.636, 11.946], [9.228, 10.495, 14.161], [0.061, 6.515, 13.948], [7.315, 8.802, 17.151], [5.251, 10.362, 13.646]]}, "structure_after_r2SCAN": {"cell_angstrom": [10.5, 10.5, 28.0], "elements": "Si Si O O Si O Si O O O O O Si O O O Si O O O O Si O O Si O O O O O Si O O O O O O Si O O Si O O O Si O O O O O O Si O Si O O O Si O Si Si O Si Si Si Si Si O Si O Si O O O O Hf O Hf O O Hf O O Hf Hf Hf O Hf Hf O Hf O O O O O O O O Hf Hf O O O Hf Hf O Hf O O O O O Hf O O Hf Hf O O O Hf O O O O O Hf O O O Hf Hf O O O O Hf Hf Hf O O O O Ho Ti Ti O Ho Ho O O O O Ho O O O O O O O Ho O Ho", "tags": "111011001010100101001111001110011000111011100111001000000111101000000110222122221111121121111222212122212212221121122211112111211122212211212121111111111111111111111", "positions_angstrom": [[3.095, 8.096, 14.576], [10.434, 4.663, 11.148], [9.596, 7.576, 9.946], [8.092, 8.083, 7.676], [0.224, 2.908, 8.936], [1.576, 8.116, 15.154], [3.524, 4.917, 7.702], [3.116, 3.634, 6.757], [5.561, 6.232, 13.276], [4.098, 6.416, 5.21], [4.05, 3.041, 11.206], [0.769, 2.7, 5.781], [2.977, 9.772, 9.671], [2.774, 8.664, 6.18], [2.64, 6.227, 7.343], [7.817, 1.546, 9.446], [5.498, 5.743, 5.842], [0.493, 4.348, 9.628], [1.29, 6.825, 5.254], [4.812, 10.078, 5.774], [3.835, 8.806, 10.633], [4.507, 4.44, 10.511], [0.478, 6.026, 11.783], [1.565, 9.037, 9.592], [6.309, 0.128, 5.968], [5.06, 5.32, 7.349], [6.718, 8.678, 13.912], [3.548, 4.474, 13.968], [3.504, 4.61, 9.255], [6.863, 2.955, 7.411], [2.055, 2.389, 6.737], [5.195, 1.867, 9.248], [4.449, 7.9, 15.483], [10.346, 6.828, 7.595], [1.585, 2.335, 8.295], [8.13, 5.674, 8.689], [3.864, 5.593, 11.477], [8.86, 1.058, 10.547], [8.253, 1.523, 11.971], [6.619, 6.899, 5.786], [9.184, 1.474, 13.309], [10.281, 1.835, 10.087], [7.142, 6.631, 11.077], [3.594, 10.123, 8.209], [2.75, 7.057, 5.949], [8.795, 4.54, 10.993], [6.108, 4.476, 10.189], [8.837, 8.049, 12.474], [6.418, 1.572, 5.209], [9.166, 7.465, 5.354], [9.198, 9.997, 10.602], [3.431, 10.082, 6.603], [10.021, 4.987, 5.844], [7.791, 7.989, 6.069], [2.642, 0.963, 6.239], [6.151, 4.342, 5.235], [6.517, 0.387, 7.553], [5.152, 6.788, 16.418], [3.259, 9.514, 13.839], [4.068, 5.701, 13.132], [4.496, 1.55, 10.685], [9.66, 3.036, 7.764], [7.541, 5.331, 10.23], [9.029, 7.041, 8.516], [10.364, 6.546, 5.984], [6.956, 3.012, 5.778], [6.589, 1.735, 8.439], [8.534, 3.008, 5.382], [9.867, 3.431, 6.189], [8.999, 2.795, 14.134], [9.712, 8.596, 11.241], [7.341, 9.453, 5.516], [5.767, 8.217, 22.787], [8.159, 9.966, 20.78], [2.96, 1.216, 22.734], [5.44, 4.503, 17.522], [5.438, 2.967, 20.976], [9.576, 1.213, 21.265], [5.767, 1.217, 22.787], [2.91, 9.968, 20.778], [0.0, 8.312, 17.125], [8.784, 5.899, 17.028], [9.398, 10.286, 16.97], [2.775, 2.972, 18.682], [0.177, 4.779, 17.408], [6.911, 9.966, 22.364], [3.64, 8.192, 19.083], [8.05, 2.896, 18.603], [4.325, 8.217, 21.26], [6.008, 5.538, 15.792], [3.05, 10.118, 18.594], [1.504, 3.187, 16.975], [0.756, 3.539, 12.023], [5.438, 6.466, 20.975], [2.909, 2.968, 20.778], [0.518, 1.213, 22.79], [2.909, 6.47, 20.778], [4.135, 2.99, 17.091], [8.208, 4.718, 22.739], [7.878, 6.366, 18.658], [1.663, 6.464, 22.365], [5.767, 4.718, 22.789], [0.188, 9.965, 20.977], [6.699, 0.523, 15.343], [6.912, 6.466, 22.366], [1.662, 2.964, 22.365], [6.851, 4.588, 18.952], [6.912, 2.966, 22.366], [0.517, 4.715, 22.793], [2.958, 4.716, 22.733], [1.214, 1.08, 15.518], [9.234, 8.164, 18.925], [8.159, 2.968, 20.781], [7.935, 9.459, 15.338], [4.234, 10.289, 17.057], [2.959, 8.217, 22.736], [9.575, 8.214, 21.266], [4.326, 4.718, 21.261], [9.454, 3.007, 17.128], [9.363, 4.732, 19.143], [5.992, 6.821, 17.852], [2.799, 6.345, 18.701], [0.187, 6.465, 20.978], [6.81, 3.161, 16.828], [1.646, 1.301, 18.74], [1.06, 6.731, 17.695], [0.187, 2.965, 20.98], [5.447, 1.294, 16.721], [4.134, 4.703, 19.157], [4.127, 1.325, 19.189], [0.519, 8.214, 22.79], [1.664, 9.963, 22.364], [9.575, 4.714, 21.266], [9.546, 8.148, 15.381], [8.208, 8.217, 22.74], [8.208, 1.215, 22.738], [6.885, 1.152, 18.386], [8.125, 10.09, 18.581], [4.327, 1.218, 21.262], [0.316, 1.335, 17.253], [5.437, 9.967, 20.974], [9.378, 1.258, 19.116], [8.159, 6.469, 20.78], [1.616, 4.671, 18.951], [2.753, 2.793, 15.058], [1.561, 1.948, 11.736], [7.196, 7.073, 12.904], [5.363, 0.768, 11.726], [8.251, 4.38, 15.343], [1.103, 10.179, 13.954], [8.274, 5.939, 13.815], [1.333, 9.632, 17.613], [4.488, 1.603, 14.952], [0.143, 1.091, 12.533], [2.18, 7.478, 11.01], [2.968, 0.846, 10.432], [0.027, 5.11, 15.376], [3.815, 5.962, 16.964], [2.494, 1.561, 13.12], [3.009, 6.978, 13.357], [0.66, 8.686, 12.088], [9.202, 10.598, 14.164], [-0.131, 6.716, 13.906], [7.236, 9.0, 17.197], [5.21, 10.513, 13.684]]}, "notes_on_the_results": {"known_limit": "Where our DFT code holds a lanthanide's 4f shell in the core, it uses pslibrary's PAW files with an added f projector. That projector was set by agreement with VASP, so a repeat in VASP isn't wholly independent. "}, "run_times": ["melt and quench of 2 cells with the learned potential PET-MAD, 64 runs (165 atoms): 2,099 to 6,058 s each on 4 vCPUs (AMD EPYC, Intel Xeon).", "r²SCAN relaxation in our DFT code, 128 runs (165 atoms): 140 to 911 s each on 16 vCPUs (AMD EPYC, Intel Xeon).", "HSE06 single point in our DFT code, 4 runs (165 atoms): 481 to 736 s each on 16 vCPUs (AMD EPYC)."]}